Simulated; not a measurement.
{"conductor": "Ir (fcc)", "boundary": "Σ3 (112)[1-10] symmetric tilt boundary", "disorientation_deg": 60.0, "guest": "W", "series": ["The resistance that guests add to the Σ3 (112)[1-10] symmetric tilt boundary of Ir (fcc)", "The resistance that W adds to conductors' grain boundaries"], "method": "Landauer transmission at zero bias between two semi-infinite perfect crystals, from plane-wave PAW DFT in our DFT code, in r²SCAN, PBEsol, LAK (the meta-GGA of Lebeda, Aschebrock and Kümmel) and PBEsol+SOC (with spin–orbit coupling), all on one structure. The junction's potential comes from a slab of 62 atoms, with about 15 Å or more of each crystal, k-points that span 38 Å or more, a Gaussian smearing of 0.1 eV and no search for lower electronic states. Each crystal's potential comes from a bulk run of its own. The plane waves fade out smoothly around 570 eV in r²SCAN, 330 eV in PBEsol, 570 eV in LAK and 330 eV in PBEsol+SOC. The conductance per area, G, is averaged over the electrons' energies at 300 K, with the atoms at rest, and is summed over 1,096 inequivalent k-points in r²SCAN, which the program refined. With G₁ and G₂ the perfect crystals' ballistic conductances, the specific resistance is 1/G − (1/G₁ + 1/G₂)/2, a formula that takes the arriving electrons' directions to be randomised. 1 fΩ m² is 10⁻¹⁵ Ω m². Those sizes and methods are of the cell with 5.52 guests per nm². The clean boundary has the same cutoffs, in its own repeat.", "structure_found_by": "The clean boundary is flat, ordered and at 0 K. 2,336 trials on interatomic potentials, ranked by the learned potential PET-MAD, proposed its forms. r²SCAN relaxed the best in a periodic bicrystal, whose boundaries are about 13 Å apart, and this is the lowest that ended soundly, or the simplest that ties with it. It was then set between two perfect crystals at r²SCAN's lattice, which were held at the offset of that bicrystal's grains, and r²SCAN relaxed the 19 Å between them again, in a slab with about 7 Å or more of each. At 1.38 guests per nm², a learned potential proposed the guest's sites, r²SCAN relaxed 6 of them, and the lowest sound one was taken. Each denser cell starts from that site in a smaller repeat, with no new search, so it needn't be the lowest form at its coverage, and whether it would form wasn't calculated. Every cell was relaxed as a bicrystal with guests at one of its two boundaries, whose grains could part and slide, and then between perfect crystals as the clean one was. The guests are an ordered array, and not a random one. The dilute guest had no moment over 0.1 μB, so no cell has spin.", "tests": "On 15 ordered grain boundaries in 11 conductors, 25 Å of each crystal in the slab changed the resistance by at most 0.5%. Relaxing a region about 10 Å thicker around each of those boundaries changed its resistance by at most 2%. As a second code, SIESTA with TBtrans repeated 200 of our smaller ordered boundaries in PBEsol, on the same structures and by the same formula. Of those, 95 had a guest, and 183 were drawn at random. It gave no result on 2 more. Our DFT code's whole resistance differed from SIESTA's by a median 1.3%, and by at most 20%. In seven null tests, in which the guest was the host's own atom in a shaken supercell, the resistance came within 1.5% of the clean boundary's, and our margin for a real change is twice that. Without the refined run, what the guests add in the main method moved by a median 0.2% of the clean boundary's resistance, and by at most 3%, in 51 cells of 19 cases. A null test at copper's coherent twin was then 3.6% off, so without that run the margin is 7% at a boundary that reflects under a tenth.", "lab_check": "We found no usable measurement of what a known amount of an impurity adds to a boundary's resistance. On elemental metals' clean boundaries this method missed its lab check, as in earlier studies, since real polycrystals resisted up to several times as much.", "the_dilute_site": {"about": "In r²SCAN, PBEsol and RPBE, on r²SCAN's structures, scaled to each method's lattice, at a fixed length and at 0 K. A negative energy favours the boundary over the guest's lowest site in the bulk. In 20 tests, twice the area moved such an energy by about 0.04 eV on average (3 to 6% of the mean size), and by 0.2 eV at most. The lab check above isn't of these energies.", "sort": "in place of Ir", "distance_from_the_boundary's_plane_A": 4.36, "segregation_energy_eV": {"r²SCAN": -0.05, "PBEsol": -0.06, "RPBE": -0.05}}, "by_coverage": [{"guests_per_nm2": 1.38, "guests'_spacing_along_their_rows_and_between_those_A": [8.6, 8.4], "doubts": ["Some of these results are doubtful; see the notes after them."], "results": {"r²SCAN": {"specific_resistance_fOhm_m2": 0.615, "conductance_per_fOhm_m2": 0.8959, "perfect_crystal's_ballistic_conductance_per_fOhm_m2": 2.0, "percent_of_channels_reflected": 55.1, "program's_estimate_of_the_k_sum's_error_in_the_conductance_percent": 0.8}, "PBEsol": {"specific_resistance_fOhm_m2": 0.603, "conductance_per_fOhm_m2": 0.9094, "perfect_crystal's_ballistic_conductance_per_fOhm_m2": 2.01, "percent_of_channels_reflected": 54.8, "program's_estimate_of_the_k_sum's_error_in_the_conductance_percent": 0.9}, "LAK": {"specific_resistance_fOhm_m2": 0.643, "conductance_per_fOhm_m2": 0.8677, "perfect_crystal's_ballistic_conductance_per_fOhm_m2": 1.96, "percent_of_channels_reflected": 55.8, "program's_estimate_of_the_k_sum's_error_in_the_conductance_percent": 0.8}, "PBEsol+SOC": {"specific_resistance_fOhm_m2": 0.654, "conductance_per_fOhm_m2": 0.8474, "perfect_crystal's_ballistic_conductance_per_fOhm_m2": 1.9, "percent_of_channels_reflected": 55.4, "program's_estimate_of_the_k_sum's_error_in_the_conductance_percent": 0.9}}, "clean_boundary's_specific_resistance_fOhm_m2": {"r²SCAN": 0.575, "PBEsol": 0.563, "LAK": 0.603, "PBEsol+SOC": 0.602}, "added_resistance_fOhm_m2": {"r²SCAN": 0.04, "PBEsol": 0.04, "LAK": 0.04, "PBEsol+SOC": 0.052}, "added_as_percent_of_the_clean": {"r²SCAN": 7, "PBEsol": 7, "LAK": 7, "PBEsol+SOC": 9}, "agreement": "All 4 methods with a value have it raise the resistance, by 7% to 9%.", "in_r²SCAN": {"guest's_neighbours_within_1.25_times_its_shortest_bonds_A": {"Ir": [2.67, 2.67, 2.68, 2.7, 2.7, 2.72, 2.72, 2.73, 2.73, 2.74, 2.74, 2.75]}, "widening_over_the_clean_boundary_A": 0.01, "grains'_slide_from_the_start_A": 0.01, "largest_change_in_a_distance_under_3.5_A_from_the_start_A": 0.01, "guest's_Bader_charge_e": 1.37}, "notes_on_the_results": {"doubts": ["In r²SCAN and PBEsol and LAK and PBEsol+SOC this cell or the clean one lacks the second, refined self-consistent run, so their difference is less sure."]}}, {"guests_per_nm2": 2.76, "guests'_spacing_along_their_rows_and_between_those_A": [5.4, 6.7], "doubts": ["Some of these results are doubtful; see the notes after them."], "results": {"r²SCAN": {"specific_resistance_fOhm_m2": 0.68, "conductance_per_fOhm_m2": 0.8472, "perfect_crystal's_ballistic_conductance_per_fOhm_m2": 2.0, "percent_of_channels_reflected": 57.6, "program's_estimate_of_the_k_sum's_error_in_the_conductance_percent": 0.8}, "PBEsol": {"specific_resistance_fOhm_m2": 0.668, "conductance_per_fOhm_m2": 0.8586, "perfect_crystal's_ballistic_conductance_per_fOhm_m2": 2.01, "percent_of_channels_reflected": 57.3, "program's_estimate_of_the_k_sum's_error_in_the_conductance_percent": 0.8}, "LAK": {"specific_resistance_fOhm_m2": 0.713, "conductance_per_fOhm_m2": 0.8187, "perfect_crystal's_ballistic_conductance_per_fOhm_m2": 1.97, "percent_of_channels_reflected": 58.4, "program's_estimate_of_the_k_sum's_error_in_the_conductance_percent": 0.8}, "PBEsol+SOC": {"specific_resistance_fOhm_m2": 0.725, "conductance_per_fOhm_m2": 0.7993, "perfect_crystal's_ballistic_conductance_per_fOhm_m2": 1.9, "percent_of_channels_reflected": 57.9, "program's_estimate_of_the_k_sum's_error_in_the_conductance_percent": 0.8}}, "clean_boundary's_specific_resistance_fOhm_m2": {"r²SCAN": 0.575, "PBEsol": 0.563, "LAK": 0.603, "PBEsol+SOC": 0.602}, "added_resistance_fOhm_m2": {"r²SCAN": 0.106, "PBEsol": 0.105, "LAK": 0.11, "PBEsol+SOC": 0.123}, "added_as_percent_of_the_clean": {"r²SCAN": 18, "PBEsol": 19, "LAK": 18, "PBEsol+SOC": 20}, "agreement": "All 4 methods with a value have it raise the resistance, by 18% to 20%.", "in_r²SCAN": {"guest's_neighbours_within_1.25_times_its_shortest_bonds_A": {"Ir": [2.66, 2.67, 2.67, 2.72, 2.72, 2.72, 2.72, 2.72, 2.72, 2.72, 2.74, 2.74]}, "widening_over_the_clean_boundary_A": 0.02, "grains'_slide_from_the_start_A": 0.03, "largest_change_in_a_distance_under_3.5_A_from_the_start_A": 0.06, "guest's_Bader_charge_e": 1.37}, "notes_on_the_results": {"doubts": ["In r²SCAN and PBEsol and LAK and PBEsol+SOC this cell or the clean one lacks the second, refined self-consistent run, so their difference is less sure.", "In the transmission's longer slab r²SCAN leaves a force of 0.13 eV/Å on a relaxed atom."]}}, {"guests_per_nm2": 5.52, "guests'_spacing_along_their_rows_and_between_those_A": [2.7, 6.7], "doubts": ["Some of these results are doubtful; see the notes after them."], "results": {"r²SCAN": {"specific_resistance_fOhm_m2": 0.743, "conductance_per_fOhm_m2": 0.8045, "perfect_crystal's_ballistic_conductance_per_fOhm_m2": 2.0, "percent_of_channels_reflected": 59.7, "program's_estimate_of_the_k_sum's_error_in_the_conductance_percent": 0.8}, "PBEsol": {"specific_resistance_fOhm_m2": 0.733, "conductance_per_fOhm_m2": 0.8131, "perfect_crystal's_ballistic_conductance_per_fOhm_m2": 2.01, "percent_of_channels_reflected": 59.6, "program's_estimate_of_the_k_sum's_error_in_the_conductance_percent": 0.7}, "LAK": {"specific_resistance_fOhm_m2": 0.773, "conductance_per_fOhm_m2": 0.7807, "perfect_crystal's_ballistic_conductance_per_fOhm_m2": 1.97, "percent_of_channels_reflected": 60.3, "program's_estimate_of_the_k_sum's_error_in_the_conductance_percent": 0.8}, "PBEsol+SOC": {"specific_resistance_fOhm_m2": 0.817, "conductance_per_fOhm_m2": 0.745, "perfect_crystal's_ballistic_conductance_per_fOhm_m2": 1.9, "percent_of_channels_reflected": 60.9, "program's_estimate_of_the_k_sum's_error_in_the_conductance_percent": 0.9}}, "clean_boundary's_specific_resistance_fOhm_m2": {"r²SCAN": 0.575, "PBEsol": 0.563, "LAK": 0.603, "PBEsol+SOC": 0.602}, "added_resistance_fOhm_m2": {"r²SCAN": 0.168, "PBEsol": 0.17, "LAK": 0.17, "PBEsol+SOC": 0.215}, "added_as_percent_of_the_clean": {"r²SCAN": 29, "PBEsol": 30, "LAK": 28, "PBEsol+SOC": 36}, "agreement": "All 4 methods with a value have it raise the resistance, by 28% to 36%.", "in_r²SCAN": {"guest's_neighbours_within_1.25_times_its_shortest_bonds_A": {"Ir": [2.67, 2.68, 2.68, 2.72, 2.72, 2.72, 2.72, 2.73, 2.74, 2.74], "W": [2.72, 2.72]}, "widening_over_the_clean_boundary_A": 0.05, "grains'_slide_from_the_start_A": 0.06, "largest_change_in_a_distance_under_3.5_A_from_the_start_A": 0.06, "guest's_Bader_charge_e": 1.18}, "notes_on_the_results": {"doubts": ["In r²SCAN and PBEsol and LAK and PBEsol+SOC this cell or the clean one lacks the second, refined self-consistent run, so their difference is less sure.", "In the transmission's longer slab r²SCAN leaves a force of 0.14 eV/Å on a relaxed atom."]}}], "the_boundary": {"about": "In r²SCAN, for the clean boundary in the periodic bicrystal. A bond joins atoms within 3.28 Å. An atom is disturbed if its neighbours lie, as a root mean square, over a tenth of the shortest bond from their places in either grain.", "lattice_constants_A": [3.845, 3.845, 3.845], "energy_J_m2": 0.97, "excess_volume_A3_per_A2": 0.23, "repeat's_area_A2": 18.1, "the_boundary's_plane_is": "a glide plane", "disturbed_atoms_per_nm2": 33.1, "net_bonds_missing_per_nm2": 22.1, "shortest_distances_A": {"bicrystal": {"Ir–Ir": 2.62}, "bulk": {"Ir–Ir": 2.72}}}, "structure_at_5.52_guests_per_nm2": {"guest's_place_among_the_atoms_between_counted_from_0": 6, "repeat_in_the_plane_A": [[2.7188, 0.0, 0.0], [0.0, 6.6597, 0.0]], "lower_crystal": {"fills_the_heights_below_A": 3.266, "vectors_A": [[-2.7188, 0.0, 0.0], [0.0, -6.6597, 0.0], [1.3594, -2.2199, 0.7849]], "atoms_A": [["Ir", 0.678, 6.123, 6.013]]}, "atoms_between_A": [["Ir", 2.037, 6.123, 3.637], ["Ir", 0.678, 3.9, 4.445], ["Ir", 2.037, 1.656, 5.231], ["Ir", 0.678, 6.12, 6.052], ["Ir", 2.037, 3.931, 6.792], ["Ir", 0.678, 1.661, 7.603], ["W", 2.037, 6.114, 8.428], ["Ir", 0.678, 3.904, 9.115], ["Ir", 2.037, 1.627, 9.977], ["Ir", 0.677, 6.131, 10.783], ["Ir", 2.037, 3.895, 11.46], ["Ir", 0.677, 1.719, 12.281], ["Ir", 0.677, 4.991, 13.388], ["Ir", 2.037, 0.51, 14.18], ["Ir", 0.677, 2.741, 14.86], ["Ir", 2.037, 4.952, 15.681], ["Ir", 0.677, 0.519, 16.51], ["Ir", 2.037, 2.735, 17.237], ["Ir", 0.677, 4.946, 18.05], ["Ir", 2.037, 0.5, 18.838], ["Ir", 0.677, 2.727, 19.591], ["Ir", 2.037, 4.945, 20.403], ["Ir", 0.677, 0.506, 21.188], ["Ir", 2.037, 2.725, 21.953]], "upper_crystal": {"fills_the_heights_above_A": 22.358, "vectors_A": [[2.7188, 0.0, 0.0], [0.0, 6.6597, 0.0], [-1.3594, 2.2199, 0.7849]], "atoms_A": [["Ir", 2.037, 0.508, 18.826]]}}, "run_times": ["r²SCAN relaxation between two leads, in our DFT code, 2 runs (42 atoms): 56 to 173 s each on 16 vCPUs (AMD EPYC, Intel Xeon 6975P-C).", "r²SCAN relaxation of a bicrystal and its third vector, in our DFT code, 2 runs (128 atoms): 101 to 224 s each on 32 vCPUs (AMD EPYC 9755, Intel Xeon).", "r²SCAN relaxation between two leads, in our DFT code, 2 runs (84 to 168 atoms): 261 to 604 s each on 32 vCPUs (AMD EPYC, Intel Xeon).", "r²SCAN transmission in our DFT code (248 atoms): 387 s on one H100.", "PBEsol transmission in our DFT code (248 atoms): 278 s on one H100.", "LAK transmission in our DFT code (248 atoms): 442 s on one H100.", "PBEsol+SOC transmission in our DFT code, 2 runs (124 to 248 atoms): 505 to 1,506 s each on one H100.", "r²SCAN transmission in our DFT code, 2 runs (62 atoms): 892 to 957 s each on 16 vCPUs (AMD EPYC, Intel Xeon Platinum 8488C).", "PBEsol transmission in our DFT code, 2 runs (62 atoms): 503 to 1,044 s each on 16 vCPUs (Intel Xeon, Intel Xeon 6975P-C).", "LAK transmission in our DFT code, 2 runs (62 atoms): 877 to 945 s each on 16 vCPUs (AMD EPYC, Intel Xeon Platinum 8488C).", "PBEsol+SOC transmission in our DFT code, 2 runs (62 atoms): 1,005 to 2,195 s each on 32 vCPUs (AMD EPYC).", "r²SCAN relaxation of a bicrystal and its third vector, in our DFT code, 4 runs (32 to 64 atoms): 42 to 213 s each on 16 vCPUs (Intel Xeon, Intel Xeon 6975P-C, Intel Xeon Platinum 8488C).", "r²SCAN transmission in our DFT code (124 atoms): 1,523 s on 32 vCPUs (AMD EPYC).", "PBEsol transmission in our DFT code (124 atoms): 1,875 s on 32 vCPUs (AMD EPYC 9755).", "LAK transmission in our DFT code (124 atoms): 2,363 s on 32 vCPUs (AMD EPYC 9755)."]}